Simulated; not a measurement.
{"formula": "YZr2Al6", "space_group": "P6/mmm", "property": "electric field gradients and quadrupole couplings", "method": {"name": "r²SCAN", "program": "dft", "known_error": "In our tests on 74 crystals, 83 quadrupole couplings of various elements lay typically 10% from the measured ones, and within 25% four times in five, though small ones can be far off."}, "notes": ["The gradients are for atoms at rest. Vzz is the tensor's principal value of largest size. A coupling is the size of eQVzz/h, for the isotope's tabulated quadrupole moment Q (Stone, IAEA, INDC(NDS)-0833, 2021)."], "caution": "Some of these results are doubtful; see the notes after them.", "structure": {"cell": {"a": 7.693, "c": 3.305}, "sites": [["Y", "1a", 0, 0, 0], ["Zr", "2c", "1/3", "2/3", 0], ["Al", "6k", 0.3364, 0, 0.5]], "relaxed_in": "r²SCAN", "starting_structure": "a calculated one from the Alexandria database"}, "values": {"sites": {"Y": {"Vzz_1e21_V_per_m2": -7.06, "asymmetry": 0.0}, "Zr": {"Vzz_1e21_V_per_m2": -7.76, "asymmetry": 0.0, "isotope": "91Zr", "quadrupole_coupling_size_MHz": 33.0, "highest_NQR_line_MHz": 9.9}, "Al": {"Vzz_1e21_V_per_m2": 1.93, "asymmetry": 0.36, "Vzz_axis": "along c", "isotope": "27Al", "quadrupole_coupling_size_MHz": 6.85, "highest_NQR_line_MHz": 2.01}}}, "ground_state": {"method": "r²SCAN", "program": "dft", "energy_above_hull_meV_per_atom": 103, "magnetic_order": "none"}, "notes_on_the_results": {"notes": ["By Löwdin's projections, Al's p orbital along the axis of Vzz holds 0.75 electrons, and the two across it 0.79 each on average. These counts move charge from anions to cations, so they compare only between sites with like neighbours, and to about 0.03 electron. In our tests an imbalance of under 0.2 electron followed the gradient poorly.", "At Y and Zr, a coarser mesh of k-points may change the gradient by up to a quarter, or by 0.04 × 10²¹ V/m² where it is small."]}, "run_times": {"this_property": ["r²SCAN single point with electric field gradients (9 atoms, 3,025 k-points): 6 s on 16 vCPUs (AMD EPYC).", "r²SCAN single point with electric field gradients (9 atoms, 1,539 k-points): 9 s on 4 vCPUs (AMD EPYC).", "r²SCAN single point (9 atoms, 735 k-points): 11 s on 4 vCPUs (Intel Xeon).", "Together these used 2.9 vCPU-minutes."]}}